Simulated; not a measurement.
{"formula": "NaI", "space_group": "Fm-3m", "property": "the elastic constants, and the bulk, shear and Young's moduli, in HSE06+D3", "method": {"name": "small strains in HSE06, starting from the crystal as relaxed in HSE06+D3", "program": "dft", "run_in": "HSE06+D3", "as_run": ["The DFT code strained the relaxed crystal in HSE06+D3. Its stresses are corrected for a coarse k-mesh by runs of r²SCAN+rVV10."], "in_general": "The crystal is relaxed in HSE06, with D3 dispersion if its ground state is in HSE06+D3 or has layers, chains or molecules, and strained slightly along each independent direction, in its magnetic order. Each cell's atoms are relaxed on a coarse k-mesh, and r²SCAN's change of stress on a fine one corrects for that, except in magnetic, correlated or nearly gapless insulators. The moduli are Hill's means at 0 K. The DFT code relaxes the crystal and each strained cell's atoms, and gives the stresses. Our own scripts combine them and fit the constants."}, "notes": ["The DFT code strained the relaxed crystal in HSE06+D3. Its stresses are corrected for a coarse k-mesh by runs of r²SCAN+rVV10."], "structure": {"cell": {"a": 6.283}, "sites": [["Na", "4a", 0, 0, 0], ["I", "4b", 0.5, 0.5, 0.5]], "relaxed_in": "HSE06+D3", "starting_structure": "a measured one from the Crystallography Open Database"}, "values": {"bulk_modulus_in_HSE06+D3_in_GPa": 21, "shear_modulus_in_HSE06+D3_in_GPa": 12, "Young's_modulus_in_HSE06+D3_in_GPa": 30}, "notes_on_the_results": {"notes": ["Elastic constants in GPa (atoms relaxed under strains of about 1%): C₁₁ = 47.5, C₁₂ = 7.5, C₄₄ = 8.4.", "A polycrystal, by Hill's mean: bulk modulus 20.8 GPa, shear modulus 12.0 GPa, Young's modulus 30.2 GPa, Poisson's ratio 0.26.", "Held at the hybrid's lattice and not its own, and with its atoms relaxed, r²SCAN+rVV10 gives a bulk modulus of 24.2 GPa and a shear modulus of 12.8 GPa."]}, "run_times": {"this_calculation": ["r²SCAN+rVV10 relaxation in a fixed cell for the elastic constants, 3 runs (2 atoms, 7×7×7 k-mesh, 1 step): 8 to 14 s each on 4 vCPUs (Intel Xeon), summing to 35 s.", "HSE06+D3 relaxation in a fixed cell for the elastic constants, 2 runs (2 atoms, 4×4×4 k-mesh, 1 step): 3 to 10 s each on 16 vCPUs.", "r²SCAN+rVV10 single point for the elastic constants, 4 runs (2 atoms): from 3 s (4×4×4 k-mesh) to 4 s (7×7×7 k-mesh) on 4 vCPUs (Intel Xeon), summing to 13 s.", "Together these used 6.7 vCPU-minutes."]}}